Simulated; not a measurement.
{"series": "Guests making the same hops into vacancies of amorphous Ru₇₂B₂₈, in which only the guest changes", "guest": "Hf", "host": "amorphous Ru₇₂B₂₈", "what": "One Hf atom on a site of Ru, hopping into a vacancy of that site's element beside it. A real glass needn't diffuse by vacancies, which can close up, above all when it's warm.", "method": "Plane-wave PAW DFT in our DFT code, in neutral cells at the host's own lattice, with a Gaussian smearing of 0.1 eV and no vibrational terms. r²SCAN relaxed the atoms to about 0.025 eV/Å, and ran climbing-image elastic bands to 0.06, at the one k-point (¼, ¼, ¼) and without the program's default test that a top has only one unstable direction. Its energies are single points with a search for lower electronic states, on a shifted 2×2×2 mesh, with a smooth cutoff centred on 510 eV, and are extrapolated to no smearing. PBEsol and RPBE have the same structures, scaled to the host's volume in that functional, with no relaxation or search of their own, so a very low barrier can come out negative. They start from r²SCAN's state, or for a foreign guest from V to Ni afresh, with a moment on it.", "search": "The learned potential PET-MAD-S 1.6 tried 24 random vacancies, each with up to three of its nearest like atoms. 24 stayed open at both ends of a hop with a barrier, and each took its easiest such hop. r²SCAN ran 12 of them for the host's own atom, and these are among those that it confirmed. So they aren't a fair sample of all its sites, and probably favour that atom over a guest. A guest starts from that atom's band. The potential also relaxed three bowed paths for it, and r²SCAN ran the lowest that went another way, if that was about as low. Other neighbours' hops, and the vacancy's way back round the guest, weren't tried.", "definitions": "The substitution energy is that of exchanging a host atom for the guest, with both elements as reservoirs. It and the binding count from any lower state to which the host relaxed once its atom was put back (host_settled_by_eV). A vacancy's formation energy is against its own element too. The binding is positive where the guest makes the vacancy cheaper to form. The barrier is the path's top over its start. The activation over the host's own atom is the guest's barrier, less that atom's on the same hop and less the binding. An element's reference is its crystal, relaxed in each functional: hexagonal close-packed Hf; hexagonal close-packed Ru. A rate is (kT/h) exp(−barrier/kT), with that prefactor assumed, for a guest that is already at the start. It ignores the hop back, and so is no rate of diffusion. Neighbours lie within 0.45 Å of the sum of the two covalent radii. Charges and volumes are Bader's, and are null where the program warned of unstable basins at or beside the guest, and for Be, whose charges proved erratic. Moments are Hirshfeld's, and in a host that is otherwise no magnet a small one on the cell alone may be an artefact. atoms_near lists those within 3.6 Å of the guest, by their x, y and z from it in Å. band is at the one k-point, and gives each image's distance of the guest from its start in Å, and its energy in eV. Of the other bands, an unfinished one was usually stopped as too high, so its top is no saddle, and one to no well ends under 0.05 eV below its top. band's_warnings are the program's own codes. estimated_change_at_a_relaxed_volume_eV comes from the pressures and the bulk modulus, and isn't included in any value.", "lab_check": "This missed its check. In 16 cases in Pd–Cu–Si and Fe–Ni–B glasses, changes between guests in the main method's mean activation over the host's own atom were set against those in measured activation energies of diffusion (as tabulated by Faupel et al., Rev. Mod. Phys., 2003). They were off by a mean of 0.92 eV, or 105% of their measured size, and 20 of the 45 over 0.3 eV had the right sign. No barrier, binding, substitution energy or vacancy's energy was checked by itself.", "known_errors": "Sites differ, and one guest's barriers in one host scatter by a median 60% of their mean. A missed path leaves a barrier too high. Twice as many bowed paths from another seed moved 48 barriers by a mean of 0.000 eV (0.0% of their mean size). Going from the one k-point to the mesh moved 1309 barriers of voids and vacancies by a mean of 0.05 eV (5% of their mean size), and a 3×3×3 mesh then moved 16 voids' barriers by a mean of 0.02 eV (1% of their mean size). VASP's r²SCAN, on the same structures, differed from 23 barriers by a mean of 0.005 eV (0.5% of their mean size). The test of a top's order left 13 voids' barriers unchanged, 12 of them in metallic glasses. Three more, in trial cells of nitrides, gave no comparison, as the repeat found a lower start. No larger cell was tried.", "the_host": {"cells": "3 periodic cells with no surface, chosen from four or five for a low energy and no strong Bragg peak, though so small a cell can be partly ordered or demixed. Learned potentials quenched them from the melt (NEP89, under 1 GPa, at about 10, 40 and 600 K/ps). The learned PET-MAD-S 1.6 annealed each briefly and kept whichever of 270 or more local disturbances, swaps of unlike atoms among them, lowered it, and r²SCAN relaxed it to about zero stress. Such a glass can still settle further, and a deposited film can be more porous, less pure or crystalline.", "atoms_in_a_cell": {"B": 30, "Ru": 78}, "in_r²SCAN_without_spin": {"density_g_cm3": 10.73, "one_cell's_rough_bulk_modulus_GPa": 310, "states_at_the_Fermi_level_per_eV_and_atom": 0.76, "mean_Bader_charges_e": {"B": -0.12, "Ru": 0.05}}}, "over_the_hops": {"on_Ru_sites": {"substitution_energy_eV": {"count": 4, "mean": {"r²SCAN": -1.31, "PBEsol": -1.13, "RPBE": -1.15}, "r²SCAN's_range": [-1.61, -1.0], "r²SCAN's_standard_error": 0.13, "methods'_agreement_beyond_0.05_eV": {"on_each_member's_sign": {"agree": 4, "disagree": 0}, "on_each_pair's_order": {"agree": 5, "disagree": 0, "too_close_to_tell": 1}}}, "binding_to_the_vacancy_eV": {"count": 1, "mean": {"r²SCAN": 0.31, "PBEsol": 0.22, "RPBE": 0.23}, "methods'_agreement_beyond_0.05_eV": {"on_each_member's_sign": {"agree": 1, "disagree": 0}}}, "barrier_eV": {"count": 1, "mean": {"r²SCAN": 0.52, "PBEsol": 0.41, "RPBE": 0.41}, "methods'_agreement_beyond_0.05_eV": {"on_each_member's_sign": {"agree": 1, "disagree": 0}}}, "activation_over_the_host's_own_atom_eV": {"count": 1, "mean": {"r²SCAN": -1.49, "PBEsol": -1.55, "RPBE": -1.39}, "methods'_agreement_beyond_0.05_eV": {"on_each_member's_sign": {"agree": 1, "disagree": 0}}}}}, "hops": [{"hop": 1, "cell": 1, "between_sites_of": "Ru", "no_barrier": "From both sites the guest relaxed to within 1 Å of one place, so it makes no hop between them.", "no_binding": "The guest's places with and without the vacancy are 1.2 Å apart, so the difference between two sites might count as binding.", "doubts": ["At the start, the guest lies over 1 Å from its place in the hop of the host's own atom."], "substitution_energy_eV": {"r²SCAN": -1.3, "PBEsol": -1.07, "RPBE": -1.15}, "barrier_of_the_host's_own_atom_eV": {"r²SCAN": 0.53, "PBEsol": 0.41, "RPBE": 0.45}, "vacancy's_formation_energy_with_no_guest_eV": {"r²SCAN": 1.32, "PBEsol": 1.59, "RPBE": 1.26}, "in_r²SCAN": {"with_no_vacancy": {"distance_from_the_site_Å": 0.2, "neighbours": {"B": {"count": 3, "shortest_Å": 2.39, "mean_Å": 2.44}, "Ru": {"count": 11, "shortest_Å": 2.63, "mean_Å": 2.85}}, "charge_e": 1.69, "volume_Å³": 11.3, "moment_μB": 0.0}, "at_the_start": {"neighbours": {"B": {"count": 4, "shortest_Å": 2.47, "mean_Å": 2.76}, "Ru": {"count": 13, "shortest_Å": 2.67, "mean_Å": 3.11}}, "charge_e": 1.83, "volume_Å³": 13.3, "moment_μB": 0.0, "atoms_near": "B 0.70 1.70 1.65; Ru -2.19 -1.40 -0.62; Ru -0.53 1.37 -2.30; B -1.15 -2.33 0.98; B -1.40 2.39 -0.59; Ru -0.37 -1.48 -2.49; Ru 1.48 -0.52 2.47; B 0.62 -2.50 1.46; Ru 2.61 1.33 0.59; Ru 0.72 2.93 -0.12; Ru 2.47 -1.99 0.49; Ru 0.06 -3.16 -0.53; Ru -2.58 -0.49 1.91; Ru -0.80 0.97 3.00; Ru -3.03 1.05 -0.69; Ru 2.28 1.64 -1.91; B 2.33 -2.09 -1.57"}}}, {"hop": 2, "cell": 1, "between_sites_of": "Ru", "no_barrier": "From both sites the guest relaxed to within 1 Å of one place, so it makes no hop between them.", "no_binding": "The guest's places with and without the vacancy are 1.3 Å apart, so the difference between two sites might count as binding.", "doubts": ["At the start, the guest lies over 1 Å from its place in the hop of the host's own atom."], "substitution_energy_eV": {"r²SCAN": -1.61, "PBEsol": -1.43, "RPBE": -1.43}, "barrier_of_the_host's_own_atom_eV": {"r²SCAN": 0.56, "PBEsol": 0.57, "RPBE": 0.46}, "vacancy's_formation_energy_with_no_guest_eV": {"r²SCAN": 1.85, "PBEsol": 2.08, "RPBE": 1.79}, "in_r²SCAN": {"with_no_vacancy": {"distance_from_the_site_Å": 0.3, "neighbours": {"B": {"count": 3, "shortest_Å": 2.47, "mean_Å": 2.66}, "Ru": {"count": 11, "shortest_Å": 2.63, "mean_Å": 2.81}}, "charge_e": 1.64, "volume_Å³": 11.6, "moment_μB": 0.0}, "at_the_start": {"neighbours": {"B": {"count": 6, "shortest_Å": 2.47, "mean_Å": 2.75}, "Ru": {"count": 11, "shortest_Å": 2.73, "mean_Å": 3.02}}, "charge_e": 1.82, "volume_Å³": 12.6, "moment_μB": 0.0, "atoms_near": "B -1.64 -0.94 -1.58; B 1.58 -0.76 1.87; B 2.44 0.54 0.91; Ru -0.68 -0.51 2.59; Ru 0.83 1.87 1.81; Ru -0.06 0.44 -2.74; Ru -1.68 -2.21 0.47; Ru 1.67 2.25 -0.68; B -2.07 0.72 -1.92; B 1.91 0.01 -2.25; B 1.11 -2.69 -0.59; Ru -3.08 -0.12 -0.22; Ru 0.64 -2.64 1.52; Ru -2.12 1.55 1.70; Ru -0.24 -2.38 -2.08; Ru 2.76 -1.63 0.22; Ru -2.33 2.56 -0.84"}}}, {"hop": 3, "cell": 2, "between_sites_of": "Ru", "no_barrier": "From both sites the guest relaxed to within 1 Å of one place, so it makes no hop between them.", "no_binding": "The guest's places with and without the vacancy are 2.3 Å apart, so the difference between two sites would count as binding.", "doubts": ["At the start, the guest lies over 1 Å from its place in the hop of the host's own atom."], "substitution_energy_eV": {"r²SCAN": -1.32, "PBEsol": -1.13, "RPBE": -1.12}, "barrier_of_the_host's_own_atom_eV": {"r²SCAN": 0.37, "PBEsol": 0.34, "RPBE": 0.35}, "vacancy's_formation_energy_with_no_guest_eV": {"r²SCAN": 1.36, "PBEsol": 1.6, "RPBE": 1.32}, "in_r²SCAN": {"with_no_vacancy": {"distance_from_the_site_Å": 0.1, "neighbours": {"B": {"count": 2, "shortest_Å": 2.45, "mean_Å": 2.65}, "Ru": {"count": 13, "shortest_Å": 2.57, "mean_Å": 2.9}}, "charge_e": 1.66, "volume_Å³": 11.3, "moment_μB": 0.0}, "at_the_start": {"neighbours": {"B": {"count": 4, "shortest_Å": 2.42, "mean_Å": 2.46}, "Ru": {"count": 11, "shortest_Å": 2.66, "mean_Å": 2.92}}, "charge_e": 1.77, "volume_Å³": 11.9, "moment_μB": 0.0, "atoms_near": "B -2.29 0.77 -0.03; B 0.80 1.46 -1.81; B -1.24 2.10 0.37; B -0.04 0.02 -2.51; Ru 2.35 -0.81 0.93; Ru 0.25 -2.65 0.40; Ru 0.26 -1.04 2.51; Ru 2.11 -0.39 -1.85; Ru -1.49 1.73 -1.80; Ru -1.87 0.78 2.11; Ru -2.15 -1.64 1.16; Ru -0.12 -2.07 -2.23; Ru -2.57 -0.81 -1.42; Ru 2.71 1.55 -0.25; Ru 0.44 3.16 -0.45"}}}, {"hop": 4, "cell": 3, "between_sites_of": "Ru", "doubts": ["Some of these results are doubtful; see the notes after them."], "barrier_eV": {"r²SCAN": 0.52, "PBEsol": 0.41, "RPBE": 0.41}, "substitution_energy_eV": {"r²SCAN": -1.0, "PBEsol": -0.88, "RPBE": -0.92}, "binding_to_the_vacancy_eV": {"r²SCAN": 0.31, "PBEsol": 0.22, "RPBE": 0.23}, "activation_over_the_host's_own_atom_eV": {"r²SCAN": -1.49, "PBEsol": -1.55, "RPBE": -1.39}, "barrier_of_the_host's_own_atom_eV": {"r²SCAN": 1.7, "PBEsol": 1.74, "RPBE": 1.56}, "vacancy's_formation_energy_with_no_guest_eV": {"r²SCAN": 1.11, "PBEsol": 1.45, "RPBE": 1.13}, "log10_of_the_hop's_rate_per_s": {"100 °C": {"r²SCAN": 5.9, "PBEsol": 7.3, "RPBE": 7.4, "spread": 1.5}, "400 °C": {"r²SCAN": 9.3, "PBEsol": 10.1, "RPBE": 10.1, "spread": 0.8}}, "in_r²SCAN": {"with_no_vacancy": {"distance_from_the_site_Å": 0.3, "neighbours": {"B": {"count": 4, "shortest_Å": 2.41, "mean_Å": 2.47}, "Ru": {"count": 10, "shortest_Å": 2.59, "mean_Å": 2.81}}, "charge_e": 1.71, "volume_Å³": 11.3, "moment_μB": 0.0}, "at_the_start": {"neighbours": {"B": {"count": 3, "shortest_Å": 2.36, "mean_Å": 2.43}, "Ru": {"count": 9, "shortest_Å": 2.56, "mean_Å": 2.8}}, "charge_e": 1.72, "volume_Å³": 11.9, "moment_μB": 0.0, "atoms_near": "B -1.08 0.72 -1.97; B 1.86 1.26 0.93; B 0.02 -1.49 2.00; Ru -1.97 -0.66 1.49; Ru 0.39 2.14 -1.48; Ru 2.21 -0.78 1.35; Ru 1.33 -2.06 -1.21; Ru -0.80 -2.71 0.27; Ru -2.37 -1.02 -1.21; Ru 2.64 0.70 -0.99; Ru 0.03 2.57 1.41; Ru -0.01 0.38 3.02; B 1.68 -0.49 -2.51"}, "at_the_top": {"neighbours": {"B": {"count": 3, "shortest_Å": 2.43, "mean_Å": 2.62}, "Ru": {"count": 11, "shortest_Å": 2.51, "mean_Å": 3.09}}, "charge_e": 1.8, "volume_Å³": 13.3, "moment_μB": 0.0, "atoms_near": "B 0.67 0.44 -2.29; Ru -1.05 -1.42 1.78; Ru 1.73 1.74 -1.02; B 2.47 0.57 0.97; Ru -1.61 -2.01 -0.87; B -0.39 1.88 -1.93; Ru 0.93 2.02 1.71; Ru -1.50 0.97 2.50; Ru -1.44 0.07 -2.72; B -2.89 1.31 0.76; Ru 0.39 -3.22 0.51; B 0.91 -2.15 2.31; Ru -0.19 3.29 -0.32; Ru 0.89 -0.23 3.21; Ru 2.86 -1.46 1.45"}, "moving_most_across_the_top": "the guest", "jump_Å": 2.34, "neighbours_left_behind": 7, "other_atoms_that_moved_over_1_Å": [], "band": [[0.0, 0.0], [0.2, 0.09], [0.5, 0.13], [1.2, 0.53], [2.0, 0.01], [2.2, -0.27], [2.2, -0.39], [2.3, -0.24], [2.3, -0.2], [2.3, -0.22], [2.3, -0.17]], "band's_warnings": ["neb_end_point"], "moved_with_spin": false, "rise_in_the_cell's_pressure_from_start_to_top_GPa": -0.19, "estimated_change_at_a_relaxed_volume_eV": {"barrier": 0.0}}, "notes_on_the_results": {"doubts": ["At the start, a host atom lies over 1 Å from its place in the hop of the host's own atom."]}}], "run_times": ["r²SCAN relaxations and elastic bands in our DFT code, for a hop into a vacancy, 4 runs (107 atoms): 33 to 49 s each on one H200.", "searches for lower electronic states, and single points in r²SCAN, PBEsol and RPBE, in our DFT code, 4 runs (107 atoms): 2,518 to 3,201 s each on 16 vCPUs (AMD EPYC, Intel Xeon).", "a search for paths on the learned potential PET-MAD-S 1.6, 4 runs (107 atoms): 44 to 734 s each on 4 vCPUs (AMD EPYC).", "r²SCAN relaxations and elastic bands in our DFT code, for a hop into a vacancy, 4 runs (107 atoms): 16 to 97 s each on one H100.", "searches for lower electronic states, and single points in r²SCAN, PBEsol and RPBE, in our DFT code, 9 runs (107 to 108 atoms): 31 to 87 s each on one H100.", "r²SCAN relaxations in our DFT code, of a guest on the host's site, 4 runs (108 atoms): 157 to 286 s each on 8 vCPUs (AMD EPYC 9755, Intel Xeon 6975P-C).", "r²SCAN relaxation of an element's crystal in our DFT code, 2 runs (2 atoms): 12 to 15 s each on 8 vCPUs (AMD EPYC).", "PBEsol relaxation of an element's crystal in our DFT code, 2 runs (2 atoms): 9 to 10 s each on 8 vCPUs (AMD EPYC).", "RPBE relaxation of an element's crystal in our DFT code, 2 runs (2 atoms): 8 to 11 s each on 8 vCPUs (AMD EPYC).", "searches for lower electronic states, and single points in r²SCAN, PBEsol and RPBE, in our DFT code, 2 runs (108 atoms): 33 to 41 s each on one H200."]}